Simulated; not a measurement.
{"formula": "HfAl4C4", "space_group": "P-3m1", "property": "Raman spectrum", "method": {"name": "harmonic modes at Γ, from force constants by perturbation theory in r²SCAN", "program": "The DFT code, with our own scripts for the modes and their symmetries", "known_error": "In our tests on 8 metals, half of 23 measured Raman lines were met within 2.1%, but three were 13 to 15% off."}, "notes": ["Only a few kinds of bond are examined in naming a mode's motion, so it may also stretch others.", "The lines' areas aren't calculated.", "The k-points can move a metal's low modes far: in our tests a denser mesh raised one by half in one metal, and made a large imaginary one real in another.", "The values leave out spin–orbit coupling."], "caution": "Some of these results are doubtful; see the notes after them.", "structure": {"cell": {"a": 3.326, "c": 21.924}, "sites": [["Hf", "2d", "1/3", "2/3", 0.0608], ["Al", "2c", 0, 0, 0.165], ["Al", "2c", 0, 0, 0.3514], ["Al", "2d", "1/3", "2/3", 0.5454], ["Al", "2d", "1/3", "2/3", 0.7322], ["C", "1a", 0, 0, 0], ["C", "1b", 0, 0, 0.5], ["C", "2c", 0, 0, 0.2531], ["C", "2d", "1/3", "2/3", 0.6328], ["C", "2d", "1/3", "2/3", 0.8768]], "relaxed_in": "r²SCAN", "starting_structure": "a calculated one from the Materials Cloud three-dimensional crystals database, as copied in the data set Massive Atomic Diversity"}, "values": {"lines_allowed_by_symmetry": 16, "strongest_line_cm-1": null, "strongest_line_percent_of_area": null, "strongest_line_efficiency_1e-9_per_cm_per_sr": null, "total_efficiency_1e-9_per_cm_per_sr": null, "lines": [{"frequency_cm-1": 85, "symmetry": "Eg", "kinetic_energy_and_motion": "Hf 59%, Al 30%"}, {"frequency_cm-1": 111, "symmetry": "Eg", "kinetic_energy_and_motion": "Al 45%, Hf 37%, C 18%"}, {"frequency_cm-1": 148, "symmetry": "A1g", "kinetic_energy_and_motion": "Al 46%, Hf 43%"}, {"frequency_cm-1": 213, "symmetry": "Eg", "kinetic_energy_and_motion": "Al 81%, C 15%"}, {"frequency_cm-1": 222, "symmetry": "A1g", "kinetic_energy_and_motion": "Hf 49%, Al 43%"}, {"frequency_cm-1": 268, "symmetry": "Eg", "kinetic_energy_and_motion": "Al 85%"}, {"frequency_cm-1": 290, "symmetry": "Eg", "kinetic_energy_and_motion": "Al 86%"}, {"frequency_cm-1": 343, "symmetry": "A1g", "kinetic_energy_and_motion": "Al 89%"}, {"frequency_cm-1": 412, "symmetry": "A1g", "kinetic_energy_and_motion": "Al 70%, C 25%"}, {"frequency_cm-1": 495, "symmetry": "A1g", "kinetic_energy_and_motion": "Al 78%, C 22%"}, {"frequency_cm-1": 505, "symmetry": "Eg", "kinetic_energy_and_motion": "C 85%; stretches Al–C"}, {"frequency_cm-1": 585, "symmetry": "A1g", "kinetic_energy_and_motion": "C 67%, Al 33%"}, {"frequency_cm-1": 732, "symmetry": "Eg", "kinetic_energy_and_motion": "C 72%, Al 28%; stretches Al–C"}, {"frequency_cm-1": 748, "symmetry": "Eg", "kinetic_energy_and_motion": "C 71%, Al 29%; stretches Al–C"}, {"frequency_cm-1": 787, "symmetry": "A1g", "kinetic_energy_and_motion": "C 84%, Al 16%; stretches Al–C"}, {"frequency_cm-1": 871, "symmetry": "A1g", "kinetic_energy_and_motion": "C 76%, Al 24%; stretches Al–C"}], "optical_modes_by_where_symmetry_allows_them": {"Raman": "8A1g + 8Eg", "infrared": "9A2u + 9Eu"}}, "ground_state": {"method": "r²SCAN", "program": "dft", "energy_above_hull_meV_per_atom": 12, "magnetic_order": "none"}, "notes_on_the_results": {"notes": ["In r²SCAN the crystal has no gap, so any laser would be in resonance.", "A separate calculation of its harmonic spectrum, by frozen waves, found no imaginary mode at its own wavevectors."]}, "run_times": {"this_property": ["r²SCAN DFPT Γ-point phonons with their ground state (18 atoms, 450 k-points): 18 min on 16 vCPUs (AMD EPYC)."]}}